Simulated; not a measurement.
{"formula": "RhRuO4", "space_group": "Cmmm", "property": "magnetic ordering temperature, exchange couplings and magnons", "method": {"name": "r²SCAN linear response, with a classical Monte Carlo", "program": "The DFT code and UppASD 6.0.2"}, "notes": ["These values belong to the calculated collinear order, which may well not be the real one, and another order would have others.", "The spins are turned slightly, with all the electrons free to relax, and the energy is mapped on E = −Σ J e·e over pairs of unit vectors, so a positive J favours parallel spins.", "The model leaves out anisotropy, which can hold a collinear order against a small gain.", "The Curie–Weiss temperature is much rougher than an ordering temperature, and can have the wrong sign where couplings compete.", "A coupling's neighbours are the number of such pairs that an atom of its first site has, on average.", "The remaining notes are on the crystal's structure and ground state.", "Without a U, r²SCAN can turn an insulating oxide or halide with moments into a metal.", "r²SCAN can give a metal moments that are too large, or that the real one lacks, and can choose the wrong order."], "caution": "Some of these results are doubtful; see the notes after them.", "structure": {"cell": {"a": 6.304, "b": 6.386, "c": 3.1}, "sites": [["Rh", "2a", 0, 0, 0], ["Ru", "2c", 0.5, 0, 0.5], ["O", "4h", 0.1979, 0, 0.5], ["O", "4i", 0, 0.3099, 0]], "relaxed_in": "r²SCAN", "starting_structure": "a calculated one from the Open Quantum Materials Database"}, "values": {"neel_temperature_K": null, "mean_field_temperature_K": null, "curie_weiss_temperature_K": -55, "model_keeps_the_order": false, "magnon_bandwidth_meV": null, "mean_spins_with_what_they_induce_μB": {"Ru": 0.39}, "chief_couplings": [{"pair": "Ru–Ru", "distance_Å": 3.1, "neighbours": 2, "spins": "opposed", "J_meV": -19.9}, {"pair": "Ru–Ru", "distance_Å": 4.49, "neighbours": 4, "spins": "opposed", "J_meV": 0.8}, {"pair": "Ru–Ru", "distance_Å": 5.45, "neighbours": 8, "spins": "parallel", "J_meV": 0.6}, {"pair": "Ru–Ru", "distance_Å": 6.2, "neighbours": 2, "spins": "parallel", "J_meV": 4.0}, {"pair": "Ru–Ru", "distance_Å": 6.3, "neighbours": 2, "spins": "parallel", "J_meV": 3.4}, {"pair": "Ru–Ru", "distance_Å": 6.39, "neighbours": 2, "spins": "parallel", "J_meV": -2.0}, {"pair": "Ru–Ru", "distance_Å": 7.03, "neighbours": 4, "spins": "opposed", "J_meV": 2.8}]}, "ground_state": {"method": "r²SCAN", "program": "dft", "energy_above_hull_meV_per_atom": 0, "magnetic_order": "antiferromagnetic"}, "notes_on_the_results": {"notes": ["The state that began with all its spins parallel has lost its moments, and lies 13 meV per spin above this order in r²SCAN, which is far less than parallel spins do in the model. So its spins don't follow the model, and none of these values can be relied on.", "An oxide or a halide without a gap is often a false metal, whose couplings can be far from the real crystal's.", "In this calculation it is a metal.", "All of one atom's couplings add up to: Ru +45.8 meV. In such a sum each counts as positive where it favours this order. The model fades them out between 12 and 24 Å, and each sum is of the faded ones, though the chief couplings are given whole. In the model, parallel spins lie 30 meV per spin above this order, with the structure held.", "Cooled in UppASD, the model ends in a spiral or canted state, 8.7 meV per spin below this order. That gain is 27.6% of the cooled state's energy. In that state the Ru–Ru pairs at 6.30 Å that are parallel in this order have a mean cosine of −1.00, and the Ru–Ru pairs at 7.03 Å that are opposed in this order have a mean cosine of +1.00.", "In a classical Monte Carlo (UppASD) the cooled state orders at 141 K, against 245 K in mean field. Since that state isn't the collinear order that was calculated, neither of its temperatures is given as a value. Couplings from small turns may not hold so far from the calculated order, so they suggest only that turning some spins would lower it. In one direction its order has next to no stiffness, since its layers or chains are hardly coupled or since couplings cancel, and a lone layer or chain of such spins never quite orders. So the Monte Carlo's figure is only an estimate: the temperature at which the order spreads across the finite sample that was simulated, or across one of its layers. Whether and where the real crystal orders would depend on its anisotropy and on quantum fluctuations, which are left out.", "The response is on a k-mesh of 729 points, with a smearing of 0.1 eV.", "A metal's distant couplings converge slowly. In our test on 142 metals of up to 16 atoms, by the force theorem, a k-mesh 1.5 times as fine, with the couplings faded out by 36 Å, changed the mean-field temperature by a median 1%. It changed those stiffnesses and magnon speeds that we would give as values by a median 3%, and one in ten by over 14%, and it reversed the order's stability against small turns in 9 of the metals.", "The remaining notes are on the crystal's structure and ground state.", "The crystal's relaxation began in space group P2/m with 6 atoms in the primitive cell, and ended within 0.03 Å of the higher symmetry of space group Cmmm.", "The ground state leaves out spin–orbit coupling, which is strong on Ru, and can change or remove the moments, and with them the order and any gap."]}, "run_times": {"this_property": ["r²SCAN single point (12 atoms, 108 k-points, spin-polarised, light settings): 11 s on 4 vCPUs (Intel Xeon).", "r²SCAN single point with exchange couplings (12 atoms, 9×9×9 k-mesh, spin-polarised): 18 min on 8 vCPUs (Intel Xeon).", "UppASD, classical Heisenberg Monte Carlo temperature scan with the model's ground state (2 spins and 934 couplings per cell, supercells of some thousands of spins): 8.4 min on 2 vCPUs (AMD EPYC).", "Together these used 2.6 vCPU-hours."]}}